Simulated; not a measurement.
{"formula": "KCu2VSe4", "space_group": "Ama2", "property": "dielectric response", "method": {"name": "r²SCAN perturbation theory, at 0 K", "program": "dft", "known_error": "In our tests against measurements, in r²SCAN, electronic permittivities over 5, in transition metals' compounds, were typically 16% too high (12 crystals), and static ones under 20 in those compounds were 13% off (10, mostly measured at room temperature)."}, "notes": ["In our tests on crystals that have gaps under 1.5 eV and no Pb or Bi, the electronic permittivity was up to 40% off.", "Our six compounds of Cu had electronic permittivities 15 to 38% too high.", "The indices and the reflectance, at normal incidence, hold well below the gap and above the vibrations, and the polarisability is by Clausius and Mossotti's relation. A single permittivity is a mean over directions, and the single index and the reflectance follow from the mean electronic permittivity. The principal indices are listed lowest first, and the birefringence is their spread.", "Tensors have x along a and y in the plane of a and b, and a Born tensor is that of the atom at its site's listed position, with a row for each direction of the field. An element's sites are numbered in the structure's order.", "The listed frequencies are harmonic, at Γ and transverse, with each degenerate set given once. Stability away from Γ wasn't calculated.", "The static permittivity is for a cell that keeps its shape, so it leaves out any part from a piezoelectric strain.", "The remaining notes are on the crystal's structure and ground state.", "r²SCAN puts Cu's and Ag's filled d levels too high, so such a compound's gap is typically 0.6 to 1.1 eV too narrow, and can close."], "caution": "Some of these results are doubtful; see the notes after them.", "structure": {"cell": {"a": 7.625, "b": 18.706, "c": 5.566}, "sites": [["K", "4b", 0.25, 0.1846, 0], ["Cu", "4a", 0, 0, 0.2528], ["Cu", "4b", 0.25, 0.3921, 0.2358], ["V", "4b", 0.25, 0.3921, 0.7364], ["Se", "4b", 0.25, 0.2918, 0.5017], ["Se", "4b", 0.25, 0.4951, 0.4926], ["Se", "8c", -0.0007, 0.1092, 0.4746]], "relaxed_in": "r²SCAN", "starting_structure": "a measured one from the Crystallography Open Database"}, "values": {"static_permittivity": 12.6, "electronic_permittivity": 6.46, "ionic_permittivity": 6.1, "refractive_index": 2.54, "principal_refractive_indices": [2.446, 2.49, 2.681], "birefringence": 0.235, "reflectance_below_the_gap": 0.189, "electronic_polarisability_Å3_per_formula_unit": 30.6, "static_permittivity_tensor": [[18.3, 0, 0], [0, 9.74, 0], [0, 0, 9.65]], "electronic_permittivity_tensor": [[6.2, 0, 0], [0, 5.98, 0], [0, 0, 7.19]], "born_charges_e": [{"site": "K", "mean": 1.49, "tensor": [[1.47, 0, 0], [0, 1.68, -0.01], [0, 0.02, 1.3]]}, {"site": "Cu1", "mean": 0.23, "tensor": [[0.18, 0.12, 0], [0.05, 0.1, 0], [0, 0, 0.39]]}, {"site": "Cu2", "mean": 0.21, "tensor": [[0.3, 0, 0], [0, 0.31, -0.03], [0, -0.04, 0.01]]}, {"site": "V", "mean": 1.51, "tensor": [[1.22, 0, 0], [0, 1.13, 0.51], [0, 0.84, 2.18]]}, {"site": "Se1", "mean": -1.2, "tensor": [[-0.2, 0, 0], [0, -2.0, -0.78], [0, -1.62, -1.4]]}, {"site": "Se2", "mean": -0.51, "tensor": [[0.09, 0, 0], [0, -1.08, 0.67], [0, 0.86, -0.55]]}, {"site": "Se3", "mean": -0.86, "tensor": [[-1.53, -0.21, -0.68], [0.07, -0.07, -0.06], [-1.2, -0.3, -0.97]]}], "infrared_active_frequencies_cm-1": [30, 44, 50, 63, 68, 71, 71, 75, 83, 89, 95, 96, 134, 137, 141, 142, 145, 149, 170, 176, 178, 184, 192, 196, 199, 201, 208, 209, 210, 237, 243, 354, 356, 360, 374, 379], "permittivity_that_each_adds": [2.46, 1.4, 0.08, 0.03, 0.33, 0.68, 0.04, 0.01, 0.03, 0.34, 0.0, 0.18, 0.07, 0.08, 0.0, 0.0, 0.1, 0.01, 0.03, 0.0, 0.01, 0.0, 0.0, 0.0, 0.0, 0.0, 0.0, 0.0, 0.0, 0.0, 0.0, 0.03, 0.02, 0.05, 0.09, 0.03], "other_optical_frequencies_cm-1": [42, 46, 65, 77, 116, 168, 193, 201, 358], "highest_polar_longitudinal_frequency_cm-1": 382}, "ground_state": {"method": "r²SCAN", "program": "dft", "energy_above_hull_meV_per_atom": 0, "magnetic_order": "none"}, "notes_on_the_results": {"notes": ["The least direct gap is only 1.09 eV in r²SCAN, whose gaps are usually too narrow, so the electronic permittivity and the figures that grow with it may be too large. In our tests r²SCAN's ε∞ was 7% above measurement in GaAs, but 29% in Cu₂O, whose band edge has d states.", "Of the 6.10 that the ions add to the mean permittivity, 2.46 comes from the vibration at 30 cm⁻¹ (kinetic energy 53% Se and 37% K), 1.40 from that at 44 cm⁻¹ (54% K, 29% Se and 17% Cu) and 0.68 from that at 71 cm⁻¹ (85% K and 11% Se). The polar vibrations' mean frequency, weighted by what each adds and taken over inverse squares, is 40 cm⁻¹.", "The lowest optical vibration's kinetic energy is 53% Se and 37% K, and the highest one's 76% V and 22% Se."]}, "run_times": {"this_property": ["r²SCAN DFPT Γ-point phonons, permittivity and Born charges with their ground state (16 atoms, 72 k-points, further k-points of its own for the field's response): 2.9 min on 16 vCPUs (Intel Xeon).", "r²SCAN DFPT Γ-point phonons with their ground state (16 atoms, 216 k-points): 4.0 min on 16 vCPUs (Intel Xeon).", "Together these used 1.8 vCPU-hours."]}}